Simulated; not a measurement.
{"formula": "C30H28Cu2N6O12", "space_group": "P-1", "property": "altermagnetism and spin splitting", "method": {"name": "r²SCAN+rVV10", "program": "dft", "known_error": "Its classing of a given order agreed with a second analysis for all 137 antiferromagnets in our tests, so it is as sure as the calculated order and structure."}, "notes": ["The remaining notes are on the crystal's structure and ground state.", "r²SCAN binds monovalent Cu in oxides too weakly against divalent Cu and the metal, by about 0.1 eV for each Cu atom in our test against measurement. So it makes Cu₂O unstable against CuO and Cu, though the real one is stable.", "Without a U, the gap in r²SCAN+rVV10 of a compound with moments on an open d shell can be several times too narrow.", "r²SCAN+rVV10 can choose the wrong magnetic order, or give one to a crystal that really has none."], "values": {"is_altermagnet": false, "largest_spin_moment_within_a_sphere_μB": 0.64}, "structure": {"cell": {"a": 6.765, "b": 10.005, "c": 10.983, "alpha": 104.44, "beta": 100.07, "gamma": 98.7}, "sites": [["N", "2i", 0.1326, 0.2196, 0.4625], ["N", "2i", 0.1759, 0.336, 0.8444], ["N", "2i", 0.2602, 0.9018, 0.0218], ["H", "2i", -0.0009, 0.138, 0.8142], ["H", "2i", 0.0274, 0.127, 0.4361], ["H", "2i", 0.1149, 0.5942, 0.3642], ["H", "2i", 0.0634, 0.2932, 0.4306], ["H", "2i", 0.1481, 0.406, 0.2019], ["H", "2i", 0.199, 0.8444, 0.7136], ["H", "2i", 0.2594, 0.7196, 0.3369], ["H", "2i", 0.2635, 0.9793, 0.3953], ["H", "2i", 0.3025, 0.8675, 0.1002], ["H", "2i", 0.3385, 0.5937, 0.1236], ["H", "2i", 0.3429, 0.538, 0.8896], ["H", "2i", 0.3235, 0.0397, 0.9169], ["H", "2i", 0.3908, 0.4186, 0.4152], ["H", "2i", 0.4141, 0.1126, 0.0858], ["Cu", "2i", 0.1825, 0.2823, 0.6582], ["C", "2i", 0.0521, 0.2622, 0.0122], ["C", "2i", 0.068, 0.2387, 0.8849], ["C", "2i", 0.0698, 0.8493, 0.9473], ["C", "2i", 0.1557, 0.3892, 0.1017], ["C", "2i", 0.2447, 0.5737, 0.6556], ["C", "2i", 0.2593, 0.4918, 0.0582], ["C", "2i", 0.2637, 0.4617, 0.9284], ["C", "2i", 0.3081, 0.2011, 0.4111], ["C", "2i", 0.3354, 0.8311, 0.677], ["C", "2i", 0.36, 0.0693, 0.3821], ["C", "2i", 0.3887, 0.6998, 0.6492], ["C", "2i", 0.4019, 0.0864, 0.6859], ["C", "2i", 0.3961, 0.0184, 0.005], ["C", "2i", 0.4318, 0.3161, 0.3934], ["C", "2i", 0.461, 0.9461, 0.6614], ["O", "2i", -0.0011, 0.8865, 0.8531], ["O", "2i", 0.0596, 0.5778, 0.6521], ["O", "2i", 0.152, 0.6965, 0.3813], ["O", "2i", 0.2099, 0.0855, 0.6549], ["O", "2i", 0.3252, 0.4679, 0.6627], ["O", "2i", 0.4616, 0.8037, 0.2674]], "relaxed_in": "r²SCAN+rVV10", "starting_structure": "a measured one from the Crystallography Open Database"}, "ground_state": {"method": "r²SCAN+rVV10", "program": "dft", "energy_above_hull_meV_per_atom": 185, "magnetic_order": "antiferromagnetic"}, "notes_on_the_results": {"notes": ["In the calculated order, spins are opposed in all of the Cu–Cu pairs at 5.75 Å and in all at 6.70 Å. The real crystal's pattern can be another.", "It isn't an altermagnet, since an inversion takes one spin's atoms to the other's, which makes the two spins' bands the same at every k-point. None of the orders that were searched is one."]}}